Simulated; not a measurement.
{"formula": "CdS", "space_group": "P6_3mc", "property": "second-order optical susceptibility", "method": {"name": "r²SCAN perturbation theory to third order, for the electrons at low frequency with the ions held, on the structure from r²SCAN+rVV10", "program": "The DFT code, with our own scripts for the figures over directions", "known_error": "In our tests on 17 crystals with gaps over 1.5 eV in r²SCAN, a main entry was typically 15% from the one measured with infrared light and at worst 3 times it, in NaNO₂, and small entries were far rougher."}, "notes": ["The response has local fields but no excitons, and keeps r²SCAN's own gap, which is about 1.6 eV on its k-mesh, though a mesh can miss the band edges.", "d is half of χ⁽²⁾, in Voigt's notation with x along a and z along c. Symmetry, and Kleinman's at low frequency, gives the entries that aren't listed, and all change sign in the inverted crystal.", "A powder's d is Kurtz and Perry's root mean square over orientations, which ignores phase matching. The largest d is a size, without its sign.", "The remaining notes are on the crystal's structure and ground state.", "A crystal with this formula and space group has been made, but this one began from another, predicted structure, and needn't have the same arrangement of atoms.", "The gap in r²SCAN+rVV10 is typically 20 to 30% too narrow, by our tests."], "values": {"powder_d_pm_per_V": 8.21, "largest_d_with_pump_and_harmonic_polarised_alike_pm_per_V": 14.5, "light_polarised_for_that_d": "along c", "d_pm_per_V": {"d33": 14.5, "d31": -7.68}, "refractive_indices_for_light_polarised": {"across c": 2.33, "along c": 2.336}, "miller_ratio_pm_per_V": 0.094}, "measured": ["Measured on CdS (greenockite, P63mc): refractive index 2.506 (at 589 nm, in the basal plane, 293 K).", "Measured on CdS (wurtzite, P63mc): refractive index 2.511 (single crystal, at 600 nm, along c, 298 K).", "Measured on CdS (greenockite, P63mc): refractive index 2.506 (at 589 nm, in the basal plane).", "Measured on CdS (hexagonal, P63mc): refractive index 2.529 (at 589 nm, along c, 298 K).", "Measured on CdS (wurtzite, P63mc): refractive index 2.32 (at 1400 nm, along c, 300 K)."], "structure": {"cell": {"a": 4.141, "c": 13.489}, "sites": [["Cd", "2a", 0, 0, 0], ["Cd", "2b", "1/3", "2/3", 0.2502], ["S", "2a", 0, 0, 0.188], ["S", "2b", "1/3", "2/3", 0.4382]], "relaxed_in": "r²SCAN+rVV10", "starting_structure": "a calculated one from the Alexandria database"}, "ground_state": {"method": "r²SCAN+rVV10", "program": "dft", "energy_above_hull_meV_per_atom": 0, "magnetic_order": "none"}, "notes_on_the_results": {"notes": ["Miller's ratio is the powder's d over the cube of the mean linear susceptibility. The run bounds its own numerical error at 0.04 pm/V in an entry of d."]}, "run_times": {"this_property": ["r²SCAN DFPT Raman tensors and χ⁽²⁾ with their ground state (8 atoms, 72 k-points, 576-point k-mesh for the density and further k-points of its own for the field's response): 3.1 min on 16 vCPUs (AMD EPYC)."]}}